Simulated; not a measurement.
{"material": "ZrO2 with Ge on 6.25% of the cation sites, as a (001) film at -3% biaxial strain", "series": ["Fluorite oxides with 2 Ge on cation sites, in a cell of 32 formula units, as a (001) film at -3% strain: the host changes", "ZrO2 with 2 X on cation sites, in a cell of 32 formula units, as a (001) film at -3% strain: the element X changes", "ZrO2 with 2 Ge on cation sites, in a cell of 32 formula units, as a (001) film: the strain changes"], "method": "Plane-wave PAW DFT in our DFT code, with static nuclei, in a neutral periodic cell of 32 formula units, Zr30Ge2O64. Structures were searched with the learned potential PET-MAD, which also proposed the steps, and relaxed on r²SCAN+rVV10's forces at the k-point (¼, ¼, ¼). Values in r²SCAN, PBEsol and LDA are each relaxed again in that functional, on its own lattice, and HSE06's are single points on the r²SCAN+rVV10 structures. Energies, gaps and charges are taken on four k-points that include Γ, after a search for lower electronic states, which also tries spin in the main method, and in the others if the gap is narrow. A gap is between the last filled and the first empty level there, a defect's included. The smooth cutoff is centred at 570 eV, or 510 eV in HSE06. The film is a bulk cell with no surfaces, whose plane is held at this strain from the same composition's stress-free polar phase (positive is tensile). It can stretch and shear out of that plane. The polar phase's long axis is a, its polar and spacer layers alternate along b, and its polar axis is c. Space groups are those of the pure oxides. The starting state was tested for a plateau by relaxing its atoms further, towards 0.001 eV/Å, and then its cell if they moved, and any fall of over 0.5 meV per formula unit was kept. The reversed states and any minimum on a route weren't tested so. The cations are in one fixed quasi-random arrangement. Coordinations are Hoppe's effective ones, with their weighted bond lengths. The dopants' and vacancies' sites aren't searched again in the reversed state, so it can differ in energy. Uniform reversal is a climbing elastic band on which the rows of anions along c are held in step, as is the ions' net shift along a and b. The atoms are otherwise free. A barrier is its top over the starting state. That top wasn't tested for a second unstable direction, so a lower way may lie beside it. The polarisation is half the charge that a reversal moves along c, by Berry phases. Those phases, and the images' and the reversed state's energies, are at (¼, ¼, ¼). The steepest slope is the field along c at which the band's own path would run downhill throughout. Nothing is relaxed in a field, so it only estimates the intrinsic coercive field. Real films switch by nuclei and moving walls, at lower fields. The free path holds no atoms, and its barrier depends on the cell's size. It was searched with PET-MAD, on which its way between the saddles rests. The other methods have only the saddle that is highest in the main one.", "known_errors": ["The checks against measurements give mean differences, for r²SCAN+rVV10 unless another method is named. Our marks were set beforehand. A value's is in brackets, and changes between compositions or stresses have to be within 50% of their size, with 80% going the right way.", "The polarisation by the tetragonal route, against spontaneous ones inferred from Y-doped HfO2 films: 12% off on 3 values (mark 20%). This met our marks.", "That polarisation, against √3 times the remanent one of (111) HfO2 films with Ce, Y or Zr: 2.1 times as large on 5 values (mark 20%); the changes are 46% off; 2 of 2 go the right way. This missed our marks. A remanent value counts only the part of a film that is polar and switches.", "The steepest slope of a uniform reversal's energy against its polarisation, on the route where it's least, against the coercive fields along c of (111) HfO2 films with Ce, Y or Zr: 7.7 times as large on 5 values (mark 50%). This missed our marks. Films switch by nuclei and moving walls.", "Barriers have no measured values. Other dopants weren't checked, nor the effects of vacancies or strain.", "VASP's r²SCAN+rVV10 differs by 4% on 22 barriers (of 74 meV per formula unit on average).", "In undoped crystals, on 24 barriers (of 106 meV per formula unit on average), the differences from the RPA are 5% for r²SCAN+rVV10, 7% for r²SCAN, 5% for PBEsol, 9% for LDA and 12% for HSE06.", "The free path is searched twice, the second time harder, and the lower sound one is kept. ", "Our DFT code warns that the Berry phases' mesh is coarse, but 2×2×4 k-points changed 15 polarisations by 0.3% at most.", "Another quasi-random arrangement of the dopants changed 48 uniform barriers by 11% on average, and 37 meV per formula unit at most."], "doubts": ["Some of these results are doubtful; see the notes after them."], "starting_state": {"r²SCAN+rVV10": {"a_b_c_A": [5.137, 4.891, 5.169], "angles_deg": [90.8, 90.0, 90.0], "volume_per_cation_site_A3": 32.46, "by_element": {"Ge": {"coordination": 5.7, "bond_A": 1.916, "bader_charge_e": 2.53}, "Zr": {"coordination": 6.7, "bond_A": 2.119, "bader_charge_e": 2.68}, "O": {"coordination": 3.3, "bond_A": 2.1, "bader_charge_e": -1.34}}, "mean_anion_shifts_from_fluorite_A": {"tetragonal_along_a": 0.36, "polar_along_c": 0.273, "antipolar_along_c": 0.295}, "mean_stress_in_the_plane_GPa": -13.7}, "gap_eV": {"r²SCAN+rVV10": 4.2, "HSE06": 5.34}}, "uniform_reversal": {"by the tetragonal structure": {"motion": "The threefold oxygens go back through their fluorite sites, and the same layers end polar.", "barrier_meV_per_formula_unit": {"r²SCAN+rVV10": 45.1, "r²SCAN": 43.8, "PBEsol": 41.7, "HSE06": 42.2}, "polarisation_uC_per_cm2": {"r²SCAN+rVV10": 56.4, "r²SCAN": 54.5, "PBEsol": 57.2, "LDA": 58.2}, "steepest_slope_as_a_field_there_and_back_MV_per_cm": {"r²SCAN+rVV10": [9.2, 9.6], "r²SCAN": [8.8, 9.0], "PBEsol": [9.0, 8.9], "LDA": [10.4, 8.6]}, "reversed_state's_energy_meV_per_formula_unit": {"r²SCAN+rVV10": 8.9, "r²SCAN": 9.8, "PBEsol": 9.4, "LDA": 9.7}, "r²SCAN+rVV10": {"band": "It began as a straight one by the undistorted tetragonal structure, since a band by way of the relaxed tetragonal minimum was higher.", "anions'_mean_travel_against_the_cations_A": 0.561, "effective_charge_of_an_anion_over_that_travel_e": -2.04, "images": {"charge_switched_uC_per_cm2": [0.0, 7.3, 14.8, 23.2, 33.4, 46.3, 59.0, 72.9, 86.2, 93.6, 100.9, 107.3, 112.8], "energy_meV_per_formula_unit": [0.0, 6.7, 20.5, 29.6, 24.5, 10.5, 12.9, 33.4, 45.5, 40.3, 27.5, 15.8, 8.9], "largest_force_left_eV_per_A": 0.04}}, "top": {"r²SCAN+rVV10": {"a_b_c_A": [5.137, 4.891, 5.164], "angles_deg": [89.4, 89.5, 90.0], "volume_per_cation_site_A3": 32.43, "by_element": {"Ge": {"coordination": 5.2, "bond_A": 1.897, "bader_charge_e": 2.52}, "Zr": {"coordination": 6.4, "bond_A": 2.112, "bader_charge_e": 2.69}, "O": {"coordination": 3.2, "bond_A": 2.092, "bader_charge_e": -1.34}}, "mean_anion_shifts_from_fluorite_A": {"tetragonal_along_a": 0.311, "polar_along_c": -0.144, "antipolar_along_c": -0.133}, "mean_stress_in_the_plane_GPa": -14.8}, "gap_eV": {"r²SCAN+rVV10": 4.31, "HSE06": 5.44}}}, "with the layers changing roles": {"motion": "The spacer layers turn polar as the polar ones turn into spacers. Halfway is the Pbcn structure, or the tetragonal one where the antipolar shift vanishes.", "barrier_meV_per_formula_unit": {"r²SCAN+rVV10": 25.6, "r²SCAN": 24.7, "PBEsol": 24.2}, "polarisation_uC_per_cm2": {"r²SCAN+rVV10": 55.2, "r²SCAN": 53.1, "PBEsol": 56.1, "LDA": 57.0}, "steepest_slope_as_a_field_there_and_back_MV_per_cm": {"r²SCAN+rVV10": [7.7, 7.7], "r²SCAN": [7.4, 7.3], "PBEsol": [7.3, 7.3], "LDA": [9.4, 9.4]}, "reversed_state's_energy_meV_per_formula_unit": {"r²SCAN+rVV10": 0.0, "r²SCAN": 0.0, "PBEsol": 0.0, "LDA": 0.0}, "antipolar_shift_near_halfway_A": {"r²SCAN+rVV10": 0.02, "r²SCAN": 0.02, "PBEsol": 0.02, "LDA": 0.02}, "r²SCAN+rVV10": {"anions'_mean_travel_against_the_cations_A": 0.547, "effective_charge_of_an_anion_over_that_travel_e": -2.04, "images": {"charge_switched_uC_per_cm2": [0.0, 12.9, 25.4, 36.0, 45.1, 51.3, 55.5, 59.6, 65.5, 74.4, 84.9, 97.8, 110.4], "energy_meV_per_formula_unit": [0.0, 14.8, 25.7, 17.4, 5.6, 0.7, -0.3, 0.8, 5.8, 17.3, 25.7, 14.4, 0.0], "largest_force_left_eV_per_A": 0.03}}, "top": {"r²SCAN+rVV10": {"a_b_c_A": [5.137, 4.891, 5.162], "angles_deg": [90.8, 90.0, 90.0], "volume_per_cation_site_A3": 32.42, "by_element": {"Ge": {"coordination": 5.4, "bond_A": 1.895, "bader_charge_e": 2.54}, "Zr": {"coordination": 6.4, "bond_A": 2.113, "bader_charge_e": 2.69}, "O": {"coordination": 3.1, "bond_A": 2.092, "bader_charge_e": -1.34}}, "mean_anion_shifts_from_fluorite_A": {"tetragonal_along_a": 0.309, "polar_along_c": -0.138, "antipolar_along_c": 0.132}, "mean_stress_in_the_plane_GPa": -14.6}, "gap_eV": {"r²SCAN+rVV10": 4.36, "HSE06": 5.5}}}, "across the cation planes": {"motion": "The threefold oxygens go on through a plane of cations, by the Pbcm structure. That moves charge the opposite way to the other two routes.", "barrier_meV_per_formula_unit": {"r²SCAN+rVV10": 98.7, "r²SCAN": 113.2, "PBEsol": 98.5, "LDA": 93.7, "HSE06": 131.8}, "polarisation_uC_per_cm2": {"r²SCAN+rVV10": 72.3, "r²SCAN": 73.6, "PBEsol": 72.1, "LDA": 73.3}, "steepest_slope_as_a_field_there_and_back_MV_per_cm": {"r²SCAN+rVV10": [10.8, 10.8], "r²SCAN": [11.9, 11.9], "PBEsol": [10.8, 10.6], "LDA": [10.8, 11.3]}, "reversed_state's_energy_meV_per_formula_unit": {"r²SCAN+rVV10": 0.3, "r²SCAN": 0.3, "PBEsol": 0.4, "LDA": 0.5}, "r²SCAN+rVV10": {"anions'_mean_travel_against_the_cations_A": 0.745, "effective_charge_of_an_anion_over_that_travel_e": -1.97, "images": {"charge_switched_uC_per_cm2": [0.0, 8.6, 20.9, 35.3, 52.2, 71.9, 92.5, 109.6, 124.1, 136.1, 144.7], "energy_meV_per_formula_unit": [0.0, 9.2, 36.0, 61.3, 90.3, 98.9, 89.7, 60.8, 35.7, 9.6, 0.3], "largest_force_left_eV_per_A": 0.05}}, "top": {"r²SCAN+rVV10": {"a_b_c_A": [5.137, 4.891, 5.126], "angles_deg": [90.0, 89.9, 90.0], "volume_per_cation_site_A3": 32.19, "by_element": {"Ge": {"coordination": 5.5, "bond_A": 1.92, "bader_charge_e": 2.5}, "Zr": {"coordination": 6.2, "bond_A": 2.118, "bader_charge_e": 2.67}, "O": {"coordination": 3.1, "bond_A": 2.089, "bader_charge_e": -1.33}}, "mean_anion_shifts_from_fluorite_A": {"tetragonal_along_a": 0.38, "polar_along_c": 0.638, "antipolar_along_c": 0.639}, "mean_stress_in_the_plane_GPa": -7.6}, "gap_eV": {"r²SCAN+rVV10": 4.08, "HSE06": 5.23}}}}, "easiest_uniform_route": {"r²SCAN+rVV10": "with the layers changing roles", "r²SCAN": "with the layers changing roles", "PBEsol": "with the layers changing roles", "HSE06": "with the layers changing roles"}, "lowest_free_path_found": {"search": "PET-MAD relaxed 14 paths, towards 3 reversed states. The one that was kept, by its r²SCAN+rVV10 top, began as the route with the layers changing roles, taken as a moving front. It has 3 high summits in PET-MAD, of which r²SCAN+rVV10 refined 1.", "barrier_meV_per_formula_unit": {"r²SCAN+rVV10": 8.6, "r²SCAN": 7.8, "PBEsol": 8.9, "LDA": 6.0, "HSE06": 5.0}, "PET-MAD": {"deepest_well_on_the_way_under_both_polar_states_meV_per_formula_unit": 32}, "r²SCAN+rVV10": {"barrier_eV_per_cell": 0.28, "barrier_over_the_lowest_uniform_one": 0.34, "rows_of_oxygen_at_the_top": {"under a fifth of the way": 1, "on their way": 5, "over four fifths of the way": 10}}, "top": {"r²SCAN+rVV10": {"a_b_c_A": [5.137, 4.891, 5.18], "angles_deg": [90.7, 89.6, 90.0], "volume_per_cation_site_A3": 32.53, "by_element": {"Ge": {"coordination": 4.9, "bond_A": 1.848, "bader_charge_e": 2.54}, "Zr": {"coordination": 6.6, "bond_A": 2.118, "bader_charge_e": 2.69}, "O": {"coordination": 3.2, "bond_A": 2.091, "bader_charge_e": -1.34}}, "mean_anion_shifts_from_fluorite_A": {"tetragonal_along_a": 0.325, "polar_along_c": -0.183, "antipolar_along_c": 0.176}, "mean_stress_in_the_plane_GPa": -14.0}, "gap_eV": {"r²SCAN+rVV10": 4.35, "HSE06": 5.5}}}, "changes": {"from": "ZrO2 with Ge on 6.25% of the cation sites, as a (001) film at 0% biaxial strain", "the barrier to uniform reversal by the tetragonal structure, in meV per formula unit": {"methods_agree_on_the_sign": "yes"}, "the barrier to uniform reversal with the layers changing roles, in meV per formula unit": {"r²SCAN+rVV10": 9.8, "r²SCAN": 10.2, "PBEsol": 6.6, "HSE06": 8.5, "methods_agree_on_the_sign": "yes"}, "the barrier to uniform reversal across the cation planes, in meV per formula unit": {"r²SCAN+rVV10": -52.0, "r²SCAN": -58.3, "PBEsol": -50.9, "LDA": -44.7, "HSE06": -62.6, "methods_agree_on_the_sign": "yes"}, "the barrier on the lowest free path found, in meV per formula unit": {"r²SCAN+rVV10": 2.1, "r²SCAN": 1.8, "PBEsol": -0.5, "LDA": -1.4, "HSE06": -0.7, "methods_agree_on_the_sign": "too close to tell"}, "the polarisation that reverses by the tetragonal structure, in μC/cm²": {"r²SCAN+rVV10": 13.0, "r²SCAN": 13.9, "PBEsol": 12.2, "LDA": 10.4, "methods_agree_on_the_sign": "yes"}, "the polarisation that reverses across the cation planes, in μC/cm²": {"r²SCAN+rVV10": -4.9, "r²SCAN": -5.7, "PBEsol": -4.0, "LDA": -2.1, "methods_agree_on_the_sign": "yes"}}, "r²SCAN+rVV10_structure_at_the_top_with_the_layers_changing_roles": {"cell_A": [[10.274, 0.0, 0.0], [0.0, 9.782, 0.0], [0.007, -0.143, 10.324]], "fractional_positions": {"Ge": "0.0237 0.0039 0.0188; 0.2238 0.5054 0.2749", "Zr": "0.0127 0.9940 0.5296; 0.9941 0.2431 0.2665; 0.9902 0.2585 0.7766; 0.0079 0.4952 0.0268; 0.0094 0.4978 0.5240; 0.9876 0.7546 0.2724; 0.9922 0.7657 0.7859; 0.2370 0.9942 0.2775; 0.2460 0.0003 0.7731; 0.2571 0.2652 0.0352; 0.2629 0.2564 0.5226; 0.2400 0.4956 0.7759; 0.2534 0.7552 0.0227; 0.2606 0.7483 0.5230; 0.5026 0.9984 0.0294; 0.5074 0.9926 0.5257; 0.4970 0.2534 0.2801; 0.4883 0.2586 0.7804; 0.5074 0.4994 0.0309; 0.5141 0.4922 0.5275; 0.4923 0.7440 0.2748; 0.4923 0.7557 0.7768; 0.7392 0.9901 0.2795; 0.7392 0.0000 0.7778; 0.7516 0.2472 0.0237; 0.7636 0.2520 0.5256; 0.7487 0.4945 0.2740; 0.7413 0.4964 0.7786; 0.7522 0.7558 0.0279; 0.7638 0.7561 0.5317", "O": "0.1584 0.1117 0.1235; 0.0904 0.1115 0.3790; 0.1662 0.1070 0.6234; 0.0759 0.1076 0.8803; 0.1048 0.3698 0.1498; 0.1629 0.3725 0.3876; 0.1085 0.3616 0.6458; 0.1394 0.3667 0.8999; 0.1645 0.6145 0.1396; 0.0857 0.6025 0.3669; 0.1692 0.6016 0.6200; 0.0901 0.6186 0.8859; 0.0876 0.8754 0.1370; 0.1411 0.8593 0.3956; 0.1120 0.8602 0.6500; 0.1440 0.8756 0.9002; 0.4109 0.1568 0.1223; 0.3422 0.1278 0.3790; 0.4136 0.1385 0.6320; 0.3299 0.1493 0.8783; 0.3449 0.4065 0.1689; 0.4094 0.3644 0.4158; 0.3596 0.3864 0.6531; 0.3879 0.3915 0.9046; 0.4140 0.6563 0.1133; 0.3317 0.6178 0.3675; 0.4174 0.6422 0.6235; 0.3350 0.6459 0.8717; 0.3475 0.8948 0.1443; 0.3912 0.8711 0.3988; 0.3590 0.8837 0.6470; 0.3921 0.8898 0.8966; 0.6595 0.1093 0.1308; 0.5881 0.1057 0.3783; 0.6661 0.1042 0.6215; 0.5838 0.1127 0.8799; 0.6040 0.3667 0.1496; 0.6548 0.3629 0.3974; 0.6110 0.3614 0.6523; 0.6392 0.3681 0.9021; 0.6588 0.6118 0.1315; 0.5868 0.6009 0.3727; 0.6690 0.6073 0.6257; 0.5879 0.6117 0.8790; 0.5969 0.8674 0.1504; 0.6423 0.8580 0.4015; 0.6097 0.8639 0.6508; 0.6422 0.8695 0.9011; 0.9158 0.1163 0.1131; 0.8401 0.1385 0.3727; 0.9170 0.1431 0.6251; 0.8277 0.1579 0.8630; 0.8563 0.3679 0.1480; 0.9048 0.3789 0.3947; 0.8599 0.3901 0.6471; 0.8899 0.3966 0.8973; 0.9041 0.6261 0.1321; 0.8407 0.6364 0.3837; 0.9228 0.6481 0.6278; 0.8359 0.6561 0.8708; 0.8420 0.8638 0.1642; 0.8931 0.8851 0.4028; 0.8624 0.8899 0.6563; 0.9004 0.9041 0.9188"}}, "notes_on_the_results": {"doubts": ["In PET-MAD the free path passes through a structure 32 meV per formula unit below both polar states. The barrier that is given counts from the start, and the climb out of that structure is larger.", "On the free path HSE06 has only a point at the r²SCAN+rVV10 top, and is much lower there. Its own top may lie elsewhere on that path and be higher."]}, "run_times": ["tighter r²SCAN+rVV10 relaxations of the phases in our DFT code, 6 runs (96 atoms): 55 to 190 s each on 8 vCPUs (AMD EPYC, Intel Xeon).", "one route's r²SCAN+rVV10 relaxations and elastic bands in our DFT code, with starts and steps from PET-MAD, 4 runs (96 atoms): 522 to 2,769 s each on 8 vCPUs (AMD EPYC, Intel Xeon).", "a search for paths with PET-MAD, and its r²SCAN+rVV10 saddles in our DFT code, 2 runs (96 atoms): 941 to 1,292 s each on 16 vCPUs (AMD EPYC).", "r²SCAN+rVV10 single points in our DFT code, with a search for lower electronic states and Bader charges (96 atoms): 1,122 s on 8 vCPUs (Intel Xeon).", "the phases, bands and saddle relaxed again in r²SCAN, in our DFT code, with steps from PET-MAD (96 atoms): 1,473 s on 8 vCPUs (Intel Xeon).", "tighter r²SCAN relaxations of the phases in our DFT code (96 atoms): 206 s on 8 vCPUs (Intel Xeon).", "r²SCAN single points in our DFT code, with a search for lower electronic states (96 atoms): 2,054 s on 8 vCPUs (Intel Xeon).", "the phases, bands and saddle relaxed again in PBEsol, in our DFT code, with steps from PET-MAD (96 atoms): 1,705 s on 8 vCPUs (Intel Xeon).", "tighter PBEsol relaxations of the phases in our DFT code (96 atoms): 348 s on 8 vCPUs (Intel Xeon).", "PBEsol single points in our DFT code, with a search for lower electronic states (96 atoms): 166 s on 8 vCPUs (Intel Xeon).", "the phases, bands and saddle relaxed again in LDA, in our DFT code, with steps from PET-MAD (96 atoms): 2,029 s on 8 vCPUs (Intel Xeon).", "tighter LDA relaxations of the phases in our DFT code (96 atoms): 201 s on 8 vCPUs (Intel Xeon).", "LDA single points in our DFT code, with a search for lower electronic states (96 atoms): 371 s on 8 vCPUs (Intel Xeon).", "HSE06 single points in our DFT code, with a search for lower electronic states (96 atoms): 1,809 s on 16 vCPUs (AMD EPYC).", "r²SCAN+rVV10 single points in our DFT code, with a search for lower electronic states and Berry phases (96 atoms): 1,972 s on 8 vCPUs (Intel Xeon).", "r²SCAN single points in our DFT code, with a search for lower electronic states and Berry phases (96 atoms): 2,583 s on 8 vCPUs (Intel Xeon).", "PBEsol single points in our DFT code, with a search for lower electronic states and Berry phases (96 atoms): 348 s on 8 vCPUs (Intel Xeon).", "LDA single points in our DFT code, with a search for lower electronic states and Berry phases (96 atoms): 957 s on 8 vCPUs (Intel Xeon)."]}